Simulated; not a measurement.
{"formula": "V3CrAl", "space_group": "C2/m", "property": "plasma frequency and Fermi velocity", "method": {"name": "r²SCAN", "program": "The DFT code and BoltzTraP2 26.3.1", "known_error": "In our tests on 28 metals, its plasma frequencies missed the measured ones by 13% in the median and were mostly too high, most of all in the magnets Fe and FeSn, at 1.7 and 2.6 times the measured."}, "notes": ["BoltzTraP2 interpolated the bands from 1541 irreducible k-points. The sums over the Fermi surface are at 300 K, without spin–orbit coupling. The plasma frequency is Drude's, unscreened. All electrons are taken to have one mean free path λ, which isn't calculated. Correlations that make electrons heavier are left out.", "These are the figures of the magnetic order that is given, and can change much with that order.", "The remaining notes are on the crystal's structure and ground state.", "r²SCAN puts the magnetic metals Cr, Fe and Co too low in energy beside many of their compounds, so one that has been made can seem unstable, most of all where that element is among its competing phases.", "r²SCAN can give a metal moments that are too large, or that the real one lacks, and can choose the wrong order."], "values": {"plasma_frequency_eV": 2.45, "rms_fermi_velocity_1e5_m_per_s": 1.72, "resistivity_times_mean_free_path_1e-16_ohm_m2": 15.7, "lowest_plasma_frequency_eV": 1.34, "highest_plasma_frequency_eV": 3.77, "resistivity_times_mean_free_path_along_best_axis_1e-16_ohm_m2": 7.13, "resistivity_times_mean_free_path_along_worst_axis_1e-16_ohm_m2": 41.0}, "structure": {"cell": {"a": 9.441, "b": 3.06, "c": 9.497, "beta": 88.98}, "sites": [["V", "4i", 0.0416, 0, 0.3538], ["V", "4i", 0.1476, 0, 0.0434], ["V", "4i", 0.3559, 0, 0.4614], ["Cr", "4i", 0.4671, 0, 0.1478], ["Al", "4i", 0.2432, 0, 0.7502]], "relaxed_in": "r²SCAN", "starting_structure": "a calculated one from the Alexandria database"}, "ground_state": {"method": "r²SCAN", "program": "dft", "energy_above_hull_meV_per_atom": 130, "magnetic_order": "antiferromagnetic"}, "notes_on_the_results": {"notes": ["The plasma frequency is 3.77 eV along b, 1.39 at 21° from a and 1.34 at 21° from the normal to the ab plane, with a root mean square of 2.45. On their own k-mesh, these sums have 1.06 states per eV and atom at the Fermi level.", "The resistivity times λ is 7.13 × 10⁻¹⁶ Ω m² along b, 37.9 along a and 41.0 normal to the ab plane, with a harmonic mean of 15.7."]}, "run_times": {"this_property": ["r²SCAN single point with band energies, 11 runs (20 atoms, 320 k-points, spin-polarised): from 53 s (bands at 96 k-points) to 1.8 min (bands at 320 k-points) on 16 vCPUs (AMD EPYC), summing to 14 min.", "BoltzTraP2, band interpolation and Boltzmann transport, 4 runs (20 atoms, 32 bands): from 5 s (96 irreducible k-points) to 17 s (1,541 irreducible k-points) on 4 vCPUs (AMD EPYC), summing to 35 s.", "Together these used 3.8 vCPU-hours."]}}